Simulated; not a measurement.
{"formula": "Mn3ZnC", "space_group": "Pm-3m", "property": "orbital make-up of the electronic states", "method": {"name": "r²SCAN, with Löwdin's projections of the states", "program": "our DFT code", "known_error": "In our tests on 61 crystals, our DFT code and VASP agreed within 0.05 eV on a centre and 1 point on a share nine times in ten, but another choice of orbitals often changes a share by 10 to 60% of itself, and typically moves a centre by 0.1 eV, or by 0.3 for an early metal's d and 0.7 for a metal's p."}, "notes": ["Our DFT code projects the states on free atoms' orbitals, made orthogonal by Löwdin's method, and our own script averages over energy, so counts and shares are approximate.", "A shell's centre is the mean energy of the middle 80% of its filled states, over all its element's atoms, and its marks are the means around their 10% and 90% points. Its count includes its share of the bonds, so a formally empty shell has one too.", "In our tests against measurement (in arXiv:1505.05245 and arXiv:2007.11150), r²SCAN put the d states of Zn and Cd 1.6 to 3.2 eV too high.", "Energies are from the Fermi level, and states are counted down to −12 eV, or −17 for Zn 3d and C 2p. A shell may have gaps between its marks, so its centre is a mean and needn't be a level. Weight in a distant band can pull a mark far out, and the centre too.", "Densities of states are of both spins, and are converged to about 5%, except beside narrow peaks and in dips. Those at the Fermi level are averaged over about 0.1 eV, so beside a steep edge they take in its tail.", "The rest of the states lies in shells that aren't named, such as most elements' outer s, or in no orbital, as between the atoms. Most metals' empty p shells aren't projected on, so their neighbours' counts and shares take in part of that weight.", "The remaining notes are on the crystal's structure and ground state.", "A non-collinear magnetic order, of which none was calculated, may be lower.", "r²SCAN can give a metal moments that are too large, or that the real one lacks, and can choose the wrong order.", "r²SCAN's large moments on Mn made several metals' volumes over 5% too large in our tests."], "caution": "The crystal's structure or ground state is in some doubt; see the notes after the results.", "values": {"filled_shells": {"Mn 3d": {"electrons_per_atom": 5.6, "centre_eV": -2.87, "lower_mark_eV": -5.2, "upper_mark_eV": -1.0}, "Zn 3d": {"electrons_per_atom": 10.0, "centre_eV": -7.36, "lower_mark_eV": -7.5, "upper_mark_eV": -7.1}, "C 2p": {"electrons_per_atom": 3.7, "centre_eV": -4.94, "lower_mark_eV": -7.0, "upper_mark_eV": -2.2}}, "states_at_the_fermi_level_per_eV_per_atom": 0.38, "mean_states_per_eV_per_atom_in_ranges_from_the_fermi_level": {"−1.5 to 0 eV": 0.47, "−0.3 to 0 eV": 0.36, "0 to 0.3 eV": 0.42, "0 to 1.5 eV": 0.64}, "shares_at_the_fermi_level_percent": {"Mn 3d": 71, "C 2p": 12, "Zn 3d": 1, "the rest": 16}, "states_at_the_fermi_level_per_eV_per_atom_of_its_element": {"Mn 3d": 0.44, "Zn 3d": 0.011, "C 2p": 0.23}}, "structure": {"cell": {"a": 3.97}, "sites": [["Mn", "3c", 0, 0.5, 0.5], ["Zn", "1a", 0, 0, 0], ["C", "1b", 0.5, 0.5, 0.5]], "relaxed_in": "r²SCAN", "starting_structure": "a calculated one from the Materials Project"}, "ground_state": {"method": "r²SCAN", "program": "our DFT code", "energy_above_hull_meV_per_atom": 0, "magnetic_order": "ferromagnetic", "kind_of_order_is_decided_in_this_method": false}, "notes_on_the_results": {"notes": ["Within 1.5 eV of the Fermi level the density of states, per eV and atom and averaged over about 0.1 eV, is highest (1.07) at +1.15 eV. Within 1.5 eV of the Fermi level it is lowest (0.35) at −0.20 eV.", "The remaining notes are on the crystal's structure and ground state.", "The magnetic order is undecided, since the lowest states are too close to rank with confidence."]}, "run_times": {"this_property": ["Our DFT code, r²SCAN single point with density of states (5 atoms, 9×9×9 k-mesh, 17×17×17 k-mesh for the density of states, spin-polarised): 12 s on 4 vCPUs (AMD EPYC)."]}}